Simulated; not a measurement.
{"film": "Al3Sc", "face": "Al₃Sc(111)", "precursor": "ScCp3", "co_reactants": ["AlH3(N(CH3)3)"], "abbreviations": {"CpH": "cyclopentadiene, C5H6", "Cp": "cyclopentadienyl, C5H5"}, "about": "A calculated cycle of thermal atomic layer deposition (ALD), in growth on one face of the film itself, so it says nothing of nucleation on another material. Its values are calculated, and use a measurement only where they say so. The precursor and the process may never have been tried, and volatility wasn't calculated. * marks an adsorbed species, (g) a gas and (s) a solid. Formulas show which atoms are joined, and no multiple bonds.", "caveat": "In rev-vdW-DF2's tests of this slab with Cl, CO and an adatom, a finer k-mesh than the energies' moved an energy of adsorption by up to 0.03 eV (2.3%), a wider cell (where the site was the same) by 0.04 eV (2.8%), and more held layers by 0.11 eV (7.6%), where the percentages are of those energies' mean size.", "series": ["Thermal ALD on Al₃Sc(111) with AlH3(N(CH3)3), in which the metal's precursor changes", "Thermal ALD on Al₃Sc(111) from ScCp3, in which the co-reactant changes", "Thermal ALD from ScCp3 and AlH3(N(CH3)3), in which the film or its face changes"], "conditions": "ScCp3 at 10 Pa for 2 s, then AlH3(N(CH3)3) at 100 Pa for 10 s, each followed by 5 s in vacuum.", "method": {"slab": "The slab was cut from the crystal at rev-vdW-DF2's lattice (a = 4.094 Å), and is 7.3 Å thick, with its lowest 50% of atoms held and Al and Sc outermost. In rev-vdW-DF2 it had the lowest surface energy of 9 endings of 5 low-index faces that aren't polar, each in its smallest cell, at chemical potentials midway between those of the film's equilibria with its two neighbouring solids.", "dft": "Plane-wave PAW DFT in our DFT code. Each adsorbed fragment and each step was calculated alone on a slab about 11 to 14 Å wide. Learned potentials proposed poses and paths, and rev-vdW-DF2 gave the structures and the adsorbates' harmonic vibrations. r²SCAN+rVV10, optB88-vdW and RPBE are single points on those. optB88-vdW is close kin to rev-vdW-DF2, so their agreement shows little. RPBE has no dispersion, and can leave a molecule unbound on those structures, which acts as a false barrier to its landing, so its kinetics means little for bulky precursors.", "network": "The steps were listed by rule: the loss of each ligand, the scissions of small fragments, chosen transfers of H and of ligands, and the ways to volatile products. A step outside that list may be faster. A metal complex or silane that any of our cycles doses is taken only in the pose in which it lands, even where a step makes it on the face. Some have a form that is lower by 0.2 to about 2 eV, so such a step can be far too slow. A larger ligand breaks down only by the one or two routes that a rough search with the learned potential PET-MAD found easiest, and takes H in one order. That choice matters: for one Ru precursor, adding other cycles' carbon fragments cut the growth 7 to 600 times, and the precursor's own deposition thousands of times. The co-reactant by itself runs on all this cycle's steps, which depend on the precursor's ligands, so its own deposit, and whether growth counts as self-limited, can differ greatly between cycles on one face.", "rates": "Harmonic transition-state theory, on the adsorbates' own modes less a saddle's lowest, with those under 50 cm⁻¹ raised to that, and ideal gases with their full entropy. There's no tunnelling, and equivalent paths count once. Diffusion and a molecule's landing in its adsorbed state are assumed to have no barrier. An atom joins or leaves a solid, with no barrier, as a bare adatom. On a flat face a lone one usually lies well above the solid, so the last ligand may leave more easily at a real step or island. A metal atom can also do so with one of the face's O, as at a kink, and in a further run with one halogen. Either can give etching, which may or may not be real. Where DFT's layers of a compound film's own elements, or of Al or Zn, gather into islands, atoms also pass straight between those and the solids, which can speed etching as well as growth, though a step's values are a lone adatom's. Other atoms first have to leave theirs.", "simulation": "Our own mean-field rate equations, with 15 sites a nm² and nothing fitted to measurements, ran from the clean face for up to 100 cycles. Residues can go on building up for thousands, so even a growth that isn't marked as still changing may later fall, or stop. By-products never return, one with a metal, Si or B but no C or H leaves no faster than its vapour pressure in that functional allows (where it isn't also a reactant, and the calculated solids and 100 Pa of O2 can make it up; RPBE's is often many powers of ten above the others', and can give false etching), and the face keeps its structure. In a cycle, residues stay on top and block the face, and a solid that their chemical potentials favour is only noted. The precursor was also run by itself, on the steps that all its cycles on this face share, and once more with its metal's carbides, nitrides, oxides and phosphides free to grow and one atomic layer of the film within reach. Any carbon of its own can also become graphite, with no barrier, in a third such run, and in no other. In those three its own O, and its N except on a nitride, are crowded as its other fragments are. No other solid has a surface of its own, so the model can miss the growth of an oxide that ends a real window. The cycles ended sooner only where they repeated exactly, or were very slow to integrate. Any others are marked as still changing if their deposit varied by over 5% plus 0.005 atoms a nm² in the last 30, unless they swing. A swing's mean can depend on the time steps. The metal and each calculated compound of the film's two elements can grow, with no barrier to nucleation or to mixing, though a bare metal atom reaches a compound only through its pure solid, and one atomic layer of the earlier film can react in each cycle, or in the whole of a reactant's run by itself. Many windows rest on that depth. Bare foreign adatoms that are under 1e-20 a site name no solid, unless the face also holds islands of them, or bare carbon chains.", "crowding": "A fragment's binding weakens as in DFT's layers of it, or of one with the same two or more atoms other than H, and steeply beyond the densest, which a small cell can make too sharp for a large ligand. Any other, and NH3, is raised by the layer's spreading pressure times its van der Waals footprint, and if it's volatile by at most its binding. Any attraction in DFT's layers is left out, unless single atoms gather into islands. A gas with a calculated vapour pressure counts as volatile above 1e-4 Pa, a sharp switch that can itself start or stop the growth. Only this cycle's own layers lend their curves, so another cycle on this face may crowd the same fragment differently. A molecule that may lie on top of the layer takes almost no room, so one that evaporates slowly can pile up past a layer. A metal complex's saddle is raised as its reactants are, and any other by the mean of its two sides. There are no hydrogen bonds between unlike species, so NH3 and H2O are hindered too much. In 5678 of our rev-vdW-DF2 calculations of a fragment or a saddle in a layer of another, made after this rule was chosen, the mean rise was 0.52 eV, and 0.80 eV by this rule, whose mean error was 0.50 eV (77% of the rises' mean size). 40% of those layers were of O, CO, Cl or F, and 75% on pure metals. A full layer can jam, since a step's products need their whole size in it, which can give a false lack of growth. Growth can be very sensitive to those sizes: making one residue 7% smaller cut one cycle's a hundredfold, and giving fragments that differ only in H their own sizes, in place of one, moved some onsets by over 200 K, in several functionals alike. The model also assumes that H crowds only H, that bare metal atoms crowd only each other, that a co-reactant's own O, N, halogen, Si, B, Al or Zn species crowd only each other (but for O beside a halide or oxide precursor), and that all the rest crowd each other. In DFT's layers those groups do crowd each other. The assumption stands in for a real layer's defects and for reactions on top of it, so the groups' amounts can add up to more than a real face holds. One further run has a single group. Where a layer was calculated in two cells, and its lone fragment binds more strongly in the wider one than in the narrower, that gain is left out, as is any smaller repulsion. Once off its Al, the alane's amine is crowded with the precursor's residues, on its own layer's curve, but is raised by at most its binding."}, "checks_against_measurements": ["This model missed our pass mark against published processes (70% of each outcome right, and temperatures within 50 K, better than guessing their median and 75% in order). So did an earlier version, whose cases guided its changes. It ran at its own doses, on flat faces, and is fitted to no case, but wasn't built blind to any. Growth counted, self-limited or not, at any temperature that the paper tried, unless one foreign solid stayed favoured. The figures are rev-vdW-DF2's. Its new cases are too few for a pass. Of 6 processes that grew the metal, it grew it in 3, but all of those are just old cases with one more dose. In 6 that grew an oxide or a nitride, it grew no metal, but nothing else either. For 7 precursors, its temperatures of decomposition were a mean 219 K from the published ones (42% of the absolute temperature; +162 K with its sign), or 120 K (23%; +40 K) if their carbon can become graphite, against 85 K for guessing their median. Many of the published ones are only upper bounds, and one is disputed. On the old cases, which are no test of the changes, it grew the metal in 19 of the 24 that did (RPBE in 4, and rev-vdW-DF2 in 2 if every adsorbate crowds every other), and wrongly in 3 of the 11 that didn't. It was off by 78 K (16%; +58 K) in 18 lowest reported temperatures of growth, against 47 K for guessing, and by 267 K (50%; +255 K) in 8 of decomposition, or 126 K (24%; +37 K) with graphite, against 86 K. Temperatures outside 50 to 650 °C count as those ends, and without graphite 9 of the 15 precursors didn't decompose below 650 °C. Most of the processes that grew the metal burn the ligands of Ru, Rh or Ir, and none confirms the model's growth from a chloride, or of a silicide or an aluminide.", "Against the tabulated enthalpies of 26 whole reactions of 12 precursors (halides, carbonyls and RuO₄), for each molecule of precursor, the mean absolute error was 1.57 eV (47% of the mean size) in rev-vdW-DF2, 1.59 (47%) in r²SCAN+rVV10, 1.94 (57%) in optB88-vdW and 1.76 (52%) in RPBE. Every one was too far uphill in every method, so the methods' spread doesn't show this error. VASP repeated three of them in all but RPBE, and was a further 0.05 to 0.36 eV uphill (2% to 13% of the error). In rev-vdW-DF2, 93 differences between them of over 0.3 eV (5.1 on average) were 15% off, and 95% had the right sign. So rev-vdW-DF2 missed our pass mark (0.5 eV and 15%). For 3 that burn two precursors' ligands, the mean absolute error was 5.53 eV (8.9% of the mean size) in rev-vdW-DF2, 4.46 (7.1%) in r²SCAN+rVV10, 5.67 (9.1%) in optB88-vdW and 4.88 (7.8%) in RPBE. So rev-vdW-DF2 missed our pass mark (the same).", "Against 15 barriers of small molecules on Ru, Rh, Ir and NiAl, derived from measurements (three are those of functionals that match molecular beams, one of them RPBE), the mean absolute error was 0.41 eV (46% of the mean size) in rev-vdW-DF2, 0.50 (55%) in r²SCAN+rVV10, 0.35 (39%) in optB88-vdW and 0.16 (18%) in RPBE. On average rev-vdW-DF2 put the 7 from the gas 0.56 eV (77%) too low, the 5 splittings on the surface 0.29 eV (31%) too low and the 3 recombinations 0.28 eV (22%) too high. In rev-vdW-DF2, 29 differences between them of over 0.2 eV (0.87 on average) were 58% off, and 86% had the right sign. So rev-vdW-DF2 missed our pass mark (0.2 eV and 25%, with differences under 50% off and 85% right in sign). RPBE met it. Trends between faces are barely tested. No measured case had a halogen, a precursor or a large ligand, or was on Mo or a silicide.", "Against 9 binding energies of H, O and small molecules on Ru, Rh and Ir, derived from measurements, the mean absolute error was 0.33 eV (29% of the mean size) in rev-vdW-DF2, 0.49 (43%) in r²SCAN+rVV10, 0.33 (29%) in optB88-vdW and 0.29 (25%) in RPBE. In rev-vdW-DF2, all of them were too strong. RPBE's error is mostly that of NH₃ and two alkanes, which it binds too weakly or not at all. In rev-vdW-DF2, 7 differences between them of over 0.2 eV (0.61 on average) were 25% off, and 100% had the right sign. So rev-vdW-DF2 missed our pass mark (0.2 eV and 25%, with differences under 50% off and 85% right in sign). Trends between faces are barely tested. No measured case had a halogen, a precursor or a large ligand, or was on Mo or a compound."], "this_network": {"fragments": 82, "steps": {"with a saddle": 113, "with no saddle on their lowest proposed path": 3, "with an estimated top": 2}, "layers": 16}, "how_steps_are_given": "Each functional's list is the reaction energy and the barrier (electronic, in eV), and log10 of the rate constant per second at 200, 300 and 400 °C. All are for the bare face, and count from reactants that lie apart, so crowding changes them. A rate is the constant times each reactant's coverage, and a landing's is for one site at its dose's pressure. The bonds and the prefactor are rev-vdW-DF2's, and the prefactor goes with the electronic barrier at 300 °C. The lists of fastest steps rank only scissions, chosen transfers and desorption, and not additions or most other reverse steps, which may be faster.", "cycle": {"simulation": "rev-vdW-DF2's at 350 °C", "outcome": "the cycles deposit an excess of the co-reactant's metal, off the film's composition, with solid AlN favoured; the co-reactant by itself, from the clean face, goes on depositing its own metal", "its last cycle's balance for each Sc atom, to two figures, without traces but with side reactions, which an endless supply of gas can make huge": "ScCp3(g) + 190000 AlH3(N(CH3)3)(g) → 0.99 Al3Sc(s) + 190000 Al(s) + 2.3 CpH(g) + 190000 N(CH3)3(g) + 1.2 C2H4(g) + 0.68 C2H2(g) + 280000 H2(g)", "route": "One closed route along that cycle's net flows, for one unit of Al3Sc. Others run beside it, so its net reaction needn't be the balance.", "net": {"reaction": "ScCp3(g) + 3 AlH3(N(CH3)3)(g) → Al3Sc(s) + 3 CpH(g) + 3 N(CH3)3(g) + 3 H2(g)", "electronic energy, and free energy at 200, 300 and 400 °C with each gas at 1 bar, in eV": {"rev-vdW-DF2": [1.45, -1.76, -2.42, -3.06], "r²SCAN+rVV10": [1.77, -1.44, -2.1, -2.75], "optB88-vdW": [2.15, -1.06, -1.71, -2.36], "RPBE": [0.05, -3.16, -3.82, -4.47]}, "agreement": "The functionals agree on the sign at 300 °C, where they differ by up to 2.11 eV, or 84% of its mean size.", "by_other_methods": {"about": "Enthalpy at 298 K, partly from measurement. The gases and the solid's free atoms are in each method, in Gaussians, with rev-vdW-DF2's vibrations. The atoms condense by their elements' measured enthalpies of sublimation (CRC Handbook, 2000), and a compound forms from its elements in rev-vdW-DF2. It has no spin–orbit coupling, whose lowering of a heavy atom would put deposition further downhill. No rate or simulation uses it. Against the tabulated enthalpies of 12 reductions of gaseous halides and oxides by H₂, the mean absolute error was 0.46 eV (20% of the mean size) in ωB97M-V, 0.55 (23%) in ωB97M(2) and 0.35 (15%) in CCSD(T). So ωB97M-V missed our pass mark (0.5 eV and 15%). On the 26 reactions by which the slabs' methods were checked, the mean absolute error was 0.72 eV (21% of the mean size) in ωB97M-V, 0.85 (25%) in ωB97M(2) and 0.32 (9.4%) in CCSD(T). On the 3 that burn ligands, the mean absolute error was 1.68 eV (2.7% of the mean size) in ωB97M-V, 1.68 (2.7%) in ωB97M(2) and 0.32 (2.1%) in CCSD(T) (on the 1 that gave a value). No scored case had Rh or Ir.", "enthalpy_at_25_°C_eV": {"CCSD(T)": 2.1, "ωB97M-V": 1.96, "ωB97M(2)": 2.14}}}, "doses": [{"dose": "ScCp3", "sum": "ScCp3(g) → Sc(cyclo[CCHCHCHCH])(Cp)* + cyclo[CCCHCHCH]* + 3/2 H2(g)", "steps": [{"step": "ScCp3(g) → ScCp3*", "rev-vdW-DF2": [-1.47, 0.0, 3.7, 3.7, 3.6], "r²SCAN+rVV10": [-1.48, 0.0, 3.7, 3.7, 3.6], "optB88-vdW": [-1.51, 0.0, 3.7, 3.7, 3.6], "RPBE": [-0.22, 0.0, 0.9, 0.6, 0.5]}, {"step": "ScCp3* → ScCp2* + (Cp)*", "note": "Its lowest proposed path had no saddle. Any further barrier is the height of a pose on that path over the lowest one.", "rev-vdW-DF2": [-0.88, 0.22, 10.3, 10.7, 11.0], "r²SCAN+rVV10": [-0.83, 0.27, 9.9, 10.4, 10.7], "optB88-vdW": [-0.79, 0.2, 10.6, 10.9, 11.2], "RPBE": [-0.26, 0.48, 7.6, 8.5, 9.1], "log10_prefactor": 12.7}, {"step": "ScCp2* → Sc(cyclo[CCHCHCHCH])(Cp)* + H*", "times": "2", "rev-vdW-DF2": [-0.42, 0.83, 5.8, 7.0, 7.9], "r²SCAN+rVV10": [-0.52, 0.81, 5.9, 7.1, 8.0], "optB88-vdW": [-0.43, 0.87, 5.3, 6.6, 7.6], "RPBE": [-0.29, 0.93, 4.6, 6.1, 7.1], "bonds_at_the_saddle": "C–H 1.35 Å", "log10_prefactor": 14.3}, {"step": "Sc(cyclo[CCHCHCHCH])(Cp)* → Sc(Cp)* + cyclo[CCHCHCHCH]*", "note": "Its top is the highest of several saddles.", "rev-vdW-DF2": [0.46, 1.02, 1.9, 3.8, 5.1], "r²SCAN+rVV10": [0.5, 1.13, 0.7, 2.8, 4.3], "optB88-vdW": [0.48, 1.04, 1.7, 3.7, 5.0], "RPBE": [0.36, 0.98, 2.3, 4.2, 5.4], "bonds_at_the_saddle": "Sc–C 3.39 Å", "log10_prefactor": 12.8}, {"step": "Sc(Cp)* + (Cp)* → ScCp2*", "rev-vdW-DF2": [0.07, 0.64, 5.6, 6.8, 7.6], "r²SCAN+rVV10": [0.07, 0.73, 4.6, 6.0, 7.0], "optB88-vdW": [0.05, 0.63, 5.8, 6.9, 7.7], "RPBE": [0.24, 0.69, 5.1, 6.4, 7.3], "bonds_at_the_saddle": "Sc–C 4.16 Å", "log10_prefactor": 12.4}, {"step": "cyclo[CCHCHCHCH]* → cyclo[CCCHCHCH]* + H*", "rev-vdW-DF2": [-0.12, 1.28, 0.8, 3.0, 4.5], "r²SCAN+rVV10": [-0.16, 1.32, 0.5, 2.7, 4.2], "optB88-vdW": [-0.16, 1.3, 0.7, 2.8, 4.3], "RPBE": [0.02, 1.38, -0.2, 2.1, 3.8], "bonds_at_the_saddle": "C–H 1.64 Å", "log10_prefactor": 14.3}, {"step": "2 H* → H2*", "times": "3/2", "note": "Its top is the highest of several saddles.", "rev-vdW-DF2": [0.59, 1.05, 2.3, 4.3, 5.6], "r²SCAN+rVV10": [0.71, 1.14, 1.3, 3.5, 4.9], "optB88-vdW": [0.6, 1.1, 1.8, 3.8, 5.2], "RPBE": [0.52, 2.5, 4.4, 5.8], "bonds_at_the_saddle": "H–H 1.01 Å", "log10_prefactor": 13.5}, {"step": "H2* → H2(g)", "times": "3/2", "rev-vdW-DF2": [0.28, 0.28, 11.8, 12.1, 12.3], "r²SCAN+rVV10": [0.3, 0.3, 11.5, 11.9, 12.2], "optB88-vdW": [0.27, 0.27, 11.9, 12.2, 12.4], "RPBE": [0.09, 0.09, 13.0, 13.1, 13.1], "log10_prefactor": 14.6}]}, {"dose": "AlH3(N(CH3)3)", "sum": "Sc(cyclo[CCHCHCHCH])(Cp)* + 3 AlH3(N(CH3)3)(g) + cyclo[CCCHCHCH]* → Al3Sc(s) + 3 CpH(g) + 3 N(CH3)3(g) + 3/2 H2(g)", "steps": [{"step": "AlH3(N(CH3)3)(g) → AlH3(N(CH3)3)*", "times": "3", "rev-vdW-DF2": [-1.5, 0.0, 4.9, 4.9, 4.9], "r²SCAN+rVV10": [-1.63, 0.0, 4.9, 4.9, 4.9], "optB88-vdW": [-1.5, 0.0, 4.9, 4.9, 4.9], "RPBE": [-0.69, 0.0, 4.9, 4.9, 4.9]}, {"step": "AlH3(N(CH3)3)* → AlH2(N(CH3)3)* + H*", "times": "3", "note": "Its lowest proposed path had no saddle. Any further barrier is the height of a pose on that path over the lowest one.", "rev-vdW-DF2": [-0.47, 0.0, 13.0, 13.1, 13.1], "r²SCAN+rVV10": [-0.5, 0.0, 13.0, 13.1, 13.1], "optB88-vdW": [-0.45, 0.0, 13.0, 13.1, 13.1], "RPBE": [-0.44, 0.0, 13.0, 13.1, 13.1], "log10_prefactor": 13.1}, {"step": "AlH2(N(CH3)3)* → AlH(N(CH3)3)* + H*", "times": "3", "rev-vdW-DF2": [-0.03, 0.39, 9.3, 10.0, 10.4], "r²SCAN+rVV10": [-0.12, 0.34, 9.9, 10.5, 10.8], "optB88-vdW": [0.01, 0.45, 8.8, 9.5, 10.0], "RPBE": [0.03, 0.42, 9.1, 9.8, 10.3], "bonds_at_the_saddle": "Al–H 1.98 Å", "log10_prefactor": 13.4}, {"step": "AlH(N(CH3)3)* → Al(N(CH3)3)* + H*", "times": "3", "rev-vdW-DF2": [-0.27, 0.31, 10.3, 10.9, 11.2], "r²SCAN+rVV10": [-0.46, 0.19, 11.6, 11.9, 12.1], "optB88-vdW": [-0.26, 0.33, 10.1, 10.6, 11.0], "RPBE": [-0.33, 0.32, 10.2, 10.7, 11.1], "bonds_at_the_saddle": "Al–H 2.30 Å", "log10_prefactor": 13.6}, {"step": "Al(N(CH3)3)* → Al* + N(CH3)3*", "times": "3", "rev-vdW-DF2": [0.03, 0.62, 7.4, 8.5, 9.2], "r²SCAN+rVV10": [0.16, 0.83, 5.1, 6.6, 7.7], "optB88-vdW": [0.01, 0.6, 7.6, 8.6, 9.4], "RPBE": [0.2, 0.52, 8.5, 9.4, 10.0], "bonds_at_the_saddle": "Al–N 3.21 Å", "log10_prefactor": 13.9}, {"step": "N(CH3)3* → N(CH3)3(g)", "times": "3", "rev-vdW-DF2": [1.02, 1.02, 6.6, 8.2, 9.4], "r²SCAN+rVV10": [1.1, 1.1, 5.8, 7.6, 8.8], "optB88-vdW": [1.09, 1.09, 5.9, 7.6, 8.9], "RPBE": [0.22, 0.22, 13.0, 13.1, 13.1], "log10_prefactor": 17.2}, {"step": "cyclo[CCCHCHCH]* + H* → cyclo[CCHCHCHCH]*", "rev-vdW-DF2": [0.12, 1.4, -1.3, 1.3, 3.1], "r²SCAN+rVV10": [0.16, 1.47, -2.1, 0.6, 2.5], "optB88-vdW": [0.16, 1.46, -1.9, 0.8, 2.7], "RPBE": [-0.02, 1.35, -0.8, 1.7, 3.4], "bonds_at_the_saddle": "C–H 1.64 Å", "log10_prefactor": 13.6}, {"step": "2 H* → H2*", "times": "3/2", "values": "as above"}, {"step": "H2* → H2(g)", "times": "3/2", "values": "as above"}, {"step": "Sc(cyclo[CCHCHCHCH])(Cp)* + H* → ScCp2*", "times": "3", "rev-vdW-DF2": [0.42, 1.24, 0.2, 2.5, 4.1], "r²SCAN+rVV10": [0.52, 1.33, -0.6, 1.8, 3.5], "optB88-vdW": [0.43, 1.29, -0.3, 2.1, 3.7], "RPBE": [0.29, 1.22, 0.5, 2.7, 4.3], "bonds_at_the_saddle": "C–H 1.35 Å", "log10_prefactor": 13.5}, {"step": "ScCp2* → Sc(Cp)* + (Cp)*", "times": "3", "rev-vdW-DF2": [-0.07, 0.57, 6.9, 8.0, 8.7], "r²SCAN+rVV10": [-0.07, 0.66, 5.9, 7.2, 8.1], "optB88-vdW": [-0.05, 0.58, 6.8, 7.9, 8.7], "RPBE": [-0.24, 0.45, 8.2, 9.0, 9.6], "bonds_at_the_saddle": "Sc–C 4.16 Å", "log10_prefactor": 13.0}, {"step": "Sc(Cp)* → Sc(cyclo[CCHCHCHCH])* + H*", "rev-vdW-DF2": [0.12, 1.15, 2.2, 4.0, 5.3], "r²SCAN+rVV10": [0.14, 1.26, 1.0, 3.0, 4.5], "optB88-vdW": [0.14, 1.18, 1.8, 3.7, 5.1], "RPBE": [0.51, 1.38, -0.2, 2.0, 3.6], "bonds_at_the_saddle": "C–H 1.72 Å", "log10_prefactor": 14.1}, {"step": "Sc(cyclo[CCHCHCHCH])* → Sc* + cyclo[CCHCHCHCH]*", "note": "Its top is the highest of several saddles.", "rev-vdW-DF2": [1.2, 1.77, -6.0, -2.7, -0.4], "r²SCAN+rVV10": [1.34, 2.02, -8.7, -4.9, -2.3], "optB88-vdW": [1.21, 1.75, -5.8, -2.5, -0.2], "RPBE": [1.36, 1.96, -8.1, -4.4, -1.8], "bonds_at_the_saddle": "Sc–C 3.63 Å", "log10_prefactor": 12.8}, {"step": "Sc(Cp)* + cyclo[CCHCHCHCH]* → Sc(cyclo[CCHCHCHCH])(Cp)*", "times": "2", "note": "Its top is the highest of several saddles.", "rev-vdW-DF2": [-0.46, 0.56, 6.6, 7.6, 8.4], "r²SCAN+rVV10": [-0.5, 0.63, 5.8, 7.0, 7.8], "optB88-vdW": [-0.48, 0.56, 6.6, 7.6, 8.4], "RPBE": [-0.36, 0.62, 5.9, 7.1, 7.9], "bonds_at_the_saddle": "Sc–C 3.39 Å", "log10_prefactor": 12.5}, {"step": "(Cp)* + H* → CpH*", "times": "3", "rev-vdW-DF2": [0.85, 1.19, 0.2, 2.4, 3.9], "r²SCAN+rVV10": [0.86, 1.19, 0.2, 2.4, 3.9], "optB88-vdW": [0.89, 1.27, -0.6, 1.7, 3.3], "RPBE": [0.85, 1.27, -0.6, 1.7, 3.3], "bonds_at_the_saddle": "C–H 1.44 Å", "log10_prefactor": 12.8}, {"step": "CpH* → CpH(g)", "times": "3", "rev-vdW-DF2": [1.23, 1.23, 5.1, 7.3, 8.8], "r²SCAN+rVV10": [1.31, 1.31, 4.3, 6.6, 8.2], "optB88-vdW": [1.2, 1.2, 5.5, 7.6, 9.0], "RPBE": [0.12, 0.12, 13.0, 13.1, 13.1], "log10_prefactor": 18.2}, {"step": "Sc* → Sc(s)", "reaction_energy_eV": {"rev-vdW-DF2": -0.43, "r²SCAN+rVV10": -0.4, "optB88-vdW": -0.45, "RPBE": -0.41}}, {"step": "1/3 Sc(s) + Al* → 1/3 Al3Sc(s)", "times": "3", "reaction_energy_eV": {"rev-vdW-DF2": -0.69, "r²SCAN+rVV10": -0.7, "optB88-vdW": -0.63, "RPBE": -0.69}}]}]}, "competing_reactions": {"fastest_steps_of_each_reactant_and_ligand": {"ScCp3*": [{"step": "ScCp3* → ScCp2* + (Cp)*", "values": "as above"}, {"step": "ScCp3* → Sc(cyclo[CCHCHCHCH])Cp2* + H*", "rev-vdW-DF2": [-0.98, 4.0, 5.6, 6.8], "r²SCAN+rVV10": [-0.93, 1.09, 3.3, 5.1, 6.3], "optB88-vdW": [-0.93, 1.02, 4.1, 5.7, 6.8], "RPBE": [-0.02, 1.16, 2.7, 4.5, 5.8], "bonds_at_the_saddle": "C–H 1.72 Å", "log10_prefactor": 14.7}, {"step": "ScCp3* → ScCp3(g)", "rev-vdW-DF2": [1.47, 1.47, 2.5, 5.1, 6.9], "r²SCAN+rVV10": [1.48, 1.48, 2.5, 5.1, 6.9], "optB88-vdW": [1.51, 1.51, 2.1, 4.8, 6.6], "RPBE": [0.22, 0.22, 13.0, 13.1, 13.1], "log10_prefactor": 18.1}], "AlH3(N(CH3)3)*": [{"step": "AlH3(N(CH3)3)* → AlH2(N(CH3)3)* + H*", "values": "as above"}, {"step": "AlH3(N(CH3)3)* → AlH3* + N(CH3)3*", "rev-vdW-DF2": [-0.04, 0.65, 7.0, 8.2, 9.0], "r²SCAN+rVV10": [-0.02, 0.76, 5.9, 7.2, 8.2], "optB88-vdW": [-0.02, 0.63, 7.3, 8.4, 9.2], "RPBE": [0.14, 0.52, 8.5, 9.4, 10.0], "bonds_at_the_saddle": "Al–N 3.50 Å", "log10_prefactor": 13.9}, {"step": "AlH3(N(CH3)3)* → AlH3(N(CH3)3)(g)", "rev-vdW-DF2": [1.5, 1.5, 1.8, 4.4, 6.2], "r²SCAN+rVV10": [1.63, 1.63, 0.4, 3.3, 5.3], "optB88-vdW": [1.5, 1.5, 1.8, 4.4, 6.2], "RPBE": [0.69, 0.69, 10.4, 11.5, 12.2], "log10_prefactor": 17.6}], "(Cp)*": [{"step": "(Cp)* → cyclo[CCHCHCHCH]* + H*", "rev-vdW-DF2": [0.12, 1.62, -2.6, 0.1, 2.0], "r²SCAN+rVV10": [0.05, 1.63, -2.7, 0.0, 1.9], "optB88-vdW": [0.1, 1.68, -3.2, -0.4, 1.6], "RPBE": [0.31, 1.75, -4.0, -1.0, 1.0], "bonds_at_the_saddle": "C–H 1.67 Å", "log10_prefactor": 14.3}], "N(CH3)3*": [{"step": "N(CH3)3* → N(CH3)3(g)", "values": "as above"}, {"step": "N(CH3)3* → CH3N(CH2)CH3* + H*", "rev-vdW-DF2": [-0.01, 1.23, 1.7, 3.7, 5.1], "r²SCAN+rVV10": [-0.04, 1.33, 0.7, 2.8, 4.4], "optB88-vdW": [0.0, 1.29, 1.1, 3.2, 4.7], "RPBE": [0.23, 1.42, -0.2, 2.1, 3.7], "bonds_at_the_saddle": "C–H 1.65 Å", "log10_prefactor": 14.6}]}, "the_precursor_alone": {"about": "One dose and purge of the precursor on the clean face at 400 °C, in rev-vdW-DF2's simulation.", "gases_given_off_less_taken_up_per_nm2": {"H2(g)": 2.5, "ScCp3(g)": -1.4, "C2H2(g)": 0.078, "CpH(g)": 0.058, "AlCp(g)": 0.011}, "left_on_each_nm2": {"cyclo[CCCHCHCH]*": 1.1, "Sc(cyclo[CCHCHCHCH])(Cp)*": 1.1, "C2*": 0.7, "Al*": 0.4, "Sc(cyclo[CCHCHCHCH])*": 0.33, "C*": 0.065}, "one_of_its_routes": "ScCp3(g) → Sc(cyclo[CCHCHCHCH])(Cp)* + cyclo[CCCHCHCH]* + 3/2 H2(g)", "steps": [{"step": "ScCp3(g) → ScCp3*", "values": "as above"}, {"step": "ScCp3* → ScCp2* + (Cp)*", "values": "as above"}, {"step": "ScCp2* → Sc(cyclo[CCHCHCHCH])(Cp)* + H*", "times": "2", "values": "as above"}, {"step": "Sc(cyclo[CCHCHCHCH])(Cp)* → Sc(Cp)* + cyclo[CCHCHCHCH]*", "values": "as above"}, {"step": "Sc(Cp)* + (Cp)* → ScCp2*", "values": "as above"}, {"step": "cyclo[CCHCHCHCH]* → cyclo[CCCHCHCH]* + H*", "values": "as above"}, {"step": "2 H* → H2*", "times": "3/2", "values": "as above"}, {"step": "H2* → H2(g)", "times": "3/2", "values": "as above"}]}, "by_thermodynamics": {"about": "Each reactant's most favourable overall reaction by itself or with the film, whatever its rate, among the calculated solids and this network's gases, by rev-vdW-DF2's free energy at 300 °C.", "ScCp3": {"reaction": "33/5 Al3Sc(s) + ScCp3(g) → 99/20 Al4C3(s) + 1/20 Sc2C3(s) + 15/2 ScH2(s)", "electronic energy, and free energy at 200, 300 and 400 °C with each gas at 1 bar, in eV": {"rev-vdW-DF2": [-9.76, -9.31, -8.86, -8.41], "r²SCAN+rVV10": [-11.68, -11.23, -10.77, -10.33], "optB88-vdW": [-12.72, -12.27, -11.81, -11.37], "RPBE": [-2.11, -1.65, -1.2, -0.75]}, "agreement": "The functionals agree on the sign at 300 °C, where they differ by up to 10.61 eV, or 130% of its mean size."}, "AlH3(N(CH3)3)": {"reaction": "Al3Sc(s) + AlH3(N(CH3)3)(g) → Al4C3(s) + ScN(s) + 6 H2(g)", "electronic energy, and free energy at 200, 300 and 400 °C with each gas at 1 bar, in eV": {"rev-vdW-DF2": [-2.34, -5.94, -6.46, -7.01], "r²SCAN+rVV10": [-2.58, -6.18, -6.71, -7.25], "optB88-vdW": [-2.86, -6.46, -6.99, -7.53], "RPBE": [-0.95, -4.55, -5.07, -5.62]}, "agreement": "The functionals agree on the sign at 300 °C, where they differ by up to 1.92 eV, or 30% of its mean size."}}, "decomposition_in_the_gas": {"method": "Single points in Gaussian bases in our DFT code, on PBE0-D3(BJ) structures, for the single steps that a search with the learned potential OrbMol-v2 found likeliest. Saddles have transition-state theory's rates, and bonds that break without one a ceiling, from rejoining at every collision. The rates are for 10 Pa of the vapour in 100 Pa of N2, and are forward ones alone, so less is lost where the products rejoin. Surfaces, chains and routes of several steps aren't counted, and can be far faster. Against 5 measured rates of silanes' and aluminium alkyls' eliminations at high pressure, the rates were off by a mean factor of 18.1 in ωB97M-V, 19.8 in PBE0-D3(BJ) and 86.0 in r²SCAN-D4. As free-energy barriers, in ωB97M-V, 8 differences between them of over 0.2 eV (0.68 on average) were 29% off, and 100% had the right sign. So ωB97M-V missed our pass mark (tenfold, with differences under 50% off and 85% right in sign). No transition metal's rate was checked, nor the slowing at low pressure. These rates aren't in the simulation.", "ScCp3": {"fastest_at_400_°C": "ScCp3 → ScCp2 + Cp", "log10 of a ceiling on the calculated channels' forward rate per second at 200, 300 and 400 °C": {"ωB97M-V": [-10.7, -5.1, -1.2], "PBE0-D3(BJ)": [-9.8, -4.4, -0.6], "r²SCAN-D4": [-10.0, -4.6, -0.7], "ωB97M(2)": [-13.1, -7.1, -2.9], "CCSD(T)": [-12.9, -6.9, -2.7]}}, "AlH3(N(CH3)3)": {"fastest_at_400_°C": "AlH3(N(CH3)3) → AlH3 + N(CH3)3", "log10 of a ceiling on the calculated channels' forward rate per second at 200, 300 and 400 °C": {"ωB97M-V": [2.3, 4.2, 5.3], "PBE0-D3(BJ)": [2.3, 4.2, 5.3], "r²SCAN-D4": [2.0, 4.1, 5.2], "ωB97M(2)": [2.2, 4.2, 5.3], "CCSD(T)": [2.1, 4.1, 5.3]}}}}, "simulated_growth": {"about": "Simulated every 25 °C. Growth is the metal's atoms a nm² in the last cycle, and counts from 0.15. It's unlimited, as in chemical vapour deposition, if it's over 30 or if a dose of the precursor by itself still deposits over a quarter as much after 200 to 1,900 s of it, on the shared steps, which lack any traps or routes that this cycle's add. That deposit may then still be changing, by tenfold or more. What one reactant deposits otherwise is named at about that share, and etching is a net loss of the metal. Such rates assume an endless supply of gas. Self-limited growth needn't be saturated, since the cycle may clear the residues that stop a reactant by itself. A window is where growth is self-limited, the metal's share of the deposit is within 9 at.% of the film's, the precursor doesn't go on depositing with its residues, and no foreign solid is named. One is named only if it's favoured at the end of every dose (in unlimited growth, of the precursor's), among the elements and the incomplete set of compounds, nearly all binary, that were calculated. The face also has to hold over one atom a nm² of each of its foreign elements, even if only in whole ligands, so a solid may be favoured within a window too. Of several, the one that gains most for each of its atoms is named, though another may be more stable. All four functionals put every checked deposition from a halide, a carbonyl or RuO4 too far uphill, by about half of its enthalpy's mean size, so a lack of growth, or etching, may be false even where they agree.", "doubt": "As the precursor lands, a ligand already lets go of much of its hold on the metal, so its binding includes that, and its first barriers aren't those of the whole molecule. Whether a search finds such a form is partly chance, and can make similar precursors' binding differ by over 2 eV. The precursor's carbon has no sink in the model's main runs, so any that stays shuts the face, and limits the growth by assumption. A lack of deposition by the precursor alone, or a window's upper end, is therefore no sign that it's stable. In the other limit, if its carbon can also become graphite with no barrier, which may be too easy, the precursor alone first goes on depositing at 350 °C in rev-vdW-DF2. Only bare C atoms and chains become graphite, so any other fragments can jam the face, and delay that by over 100 K. Near or below the simulated amounts of C* and N*, DFT's layers rebuild the face or react, so their saturation is unsure, and a real face may go on reacting.", "rev-vdW-DF2": {"outcomes": {"50 to 100 °C": "the cycles deposit an excess of the co-reactant's metal; the co-reactant by itself, from the clean face, goes on depositing its own metal", "125 to 175 °C": "the cycles deposit an excess of the co-reactant's metal, with solid Al4C3 favoured; the co-reactant by itself, from the clean face, goes on depositing its own metal", "200 °C": "the cycles deposit an excess of the co-reactant's metal, with solid C favoured; the co-reactant by itself, from the clean face, goes on depositing its own metal", "225 to 250 °C": "the cycles deposit an excess of the co-reactant's metal, with solid Al4C3 favoured; the co-reactant by itself, from the clean face, goes on depositing its own metal", "275 °C": "the cycles deposit an excess of the co-reactant's metal, with solid Al4C3 favoured", "300 °C": "the cycles deposit an excess of the co-reactant's metal, with solid AlN favoured", "325 °C": "the cycles deposit an excess of the co-reactant's metal, with solid AlN favoured; the co-reactant by itself, from the clean face, goes on depositing its own metal", "350 to 650 °C": "the cycles deposit an excess of the co-reactant's metal, off the film's composition, with solid AlN favoured; the co-reactant by itself, from the clean face, goes on depositing its own metal"}, "°C": [100, 150, 200, 250, 300, 350, 400], "Sc in a cycle": [0, 0, 0, 0, 0.098, 0.18, 0.36], "Al in a cycle": [230000, 2000000, 9100000, 12000000, 12000000, 34000, 76000], "Sc from the precursor alone, with no sink for its carbon": [0, 0, 0, 0, 0, 0, 0], "Sc from the precursor alone, if its residues can form solids, and its carbon graphite, with no barrier": [0, 0, 0, 0, 0.022, 0.41, 2.9], "atoms from AlH3(N(CH3)3) alone, in one dose after a long exposure of the clean face": [230000, 2000000, 9000000, 8400000, 0, 99, 6000], "C left in broken ligands by its first dose": [6.8, 7.0, 12, 14, 14, 14, 14]}, "r²SCAN+rVV10": {"outcomes": {"50 to 100 °C": "the cycles deposit an excess of the co-reactant's metal; the co-reactant by itself, from the clean face, goes on depositing its own metal", "125 to 325 °C": "the cycles deposit an excess of the co-reactant's metal, with solid Al4C3 favoured; the co-reactant by itself, from the clean face, goes on depositing its own metal", "350 to 400 °C": "the cycles deposit an excess of the co-reactant's metal, with solid AlN favoured; the co-reactant by itself, from the clean face, goes on depositing its own metal", "425 to 650 °C": "the cycles deposit an excess of the co-reactant's metal, off the film's composition, with solid AlN favoured; the co-reactant by itself, from the clean face, goes on depositing its own metal"}, "°C": [100, 150, 200, 250, 300, 350, 400], "Sc in a cycle": [0, 0, 0, 0, 0, 0.013, 0.055], "Al in a cycle": [64000, 690000, 4200000, 12000000, 12000000, 11000000, 23000], "Sc from the precursor alone, with no sink for its carbon": [0, 0, 0, 0, 0, 0, 0], "Sc from the precursor alone, if its residues can form solids, and its carbon graphite, with no barrier": [0, 0, 0, 0, 0, 0.0075, 0.12], "atoms from AlH3(N(CH3)3) alone, in one dose after a long exposure of the clean face": [64000, 690000, 4200000, 12000000, 29, 13, 27], "C left in broken ligands by its first dose": [7.7, 7.9, 10, 13, 13, 13, 13]}, "optB88-vdW": {"outcomes": {"50 to 75 °C": "the cycles deposit an excess of the co-reactant's metal; the co-reactant by itself, from the clean face, goes on depositing its own metal", "100 to 225 °C": "the cycles deposit an excess of the co-reactant's metal, with solid Al4C3 favoured; the co-reactant by itself, from the clean face, goes on depositing its own metal", "250 to 275 °C": "the cycles deposit an excess of the co-reactant's metal, with solid Al4C3 favoured", "300 to 325 °C": "the cycles deposit an excess of the co-reactant's metal, with solid AlN favoured", "350 °C": "no growth of Al3Sc, with solid C favoured", "375 to 425 °C": "the cycles deposit an excess of the co-reactant's metal, with solid AlN favoured; the co-reactant by itself, from the clean face, goes on depositing its own metal", "450 to 650 °C": "the cycles deposit an excess of the co-reactant's metal, off the film's composition, with solid AlN favoured; the co-reactant by itself, from the clean face, goes on depositing its own metal"}, "°C": [100, 150, 200, 250, 300, 350, 400], "Sc in a cycle": [0, 0, 0, 0, 0.13, 0, 0.069], "Al in a cycle": [29000, 300000, 1800000, 6500000, 11000000, 0, 39000], "Sc from the precursor alone, with no sink for its carbon": [0, 0, 0, 0, 0, 0, 0], "Sc from the precursor alone, if its residues can form solids, and its carbon graphite, with no barrier": [0, 0, 0, 0, 0.045, 0.64, 4.2], "atoms from AlH3(N(CH3)3) alone, in one dose after a long exposure of the clean face": [29000, 300000, 1800000, 0, 0, 0, 11], "still_changing_in_the_last_cycle": "325 °C", "C left in broken ligands by its first dose": [6.8, 7.1, 12, 14, 14, 14, 14], "at_350_°C_where_the_cycles_give_no_growth": {"left_on_each_nm2": {"N*": 16, "Al*": 14, "C2*": 4.5, "Sc(cyclo[CCHCHCHCH])*": 1.2}, "most_limiting_step": "Sc(cyclo[CCHCHCHCH])* → Sc* + cyclo[CCHCHCHCH]*, in the dose and purge of AlH3(N(CH3)3). Its barrier on the bare face is 1.75 eV. Made ten times faster both ways, it raises the growth a few cycles later from 6.2e-05 to 0.00062, the most of 25 tried that pile up no residue. Over the last 20 of 200 more cycles the mean growth is 0.00057 with that haste, and 6.6e-05 without. It makes a bare adatom, which real growth may not need."}}, "RPBE": {"outcomes": {"50 to 650 °C": "the cycles deposit an excess of the co-reactant's metal; the co-reactant by itself, from the clean face, goes on depositing its own metal"}, "°C": [100, 150, 200, 250, 300, 350, 400], "Sc in a cycle": [0, 0, 0, 0, 0, 0, 0.0079], "Al in a cycle": [19000, 180000, 1100000, 3800000, 7800000, 9500000, 9100000], "Sc from the precursor alone, with no sink for its carbon": [0, 0, 0, 0, 0, 0, 0], "Sc from the precursor alone, if its residues can form solids, and its carbon graphite, with no barrier": [0, 0, 0, 0, 0, 0, 0.018], "atoms from AlH3(N(CH3)3) alone, in one dose after a long exposure of the clean face": [19000, 180000, 1100000, 3800000, 7800000, 9500000, 9100000], "C left in broken ligands by its first dose": [0, 0, 0, 0.0051, 0.014, 0.026, 0.041]}, "rev-vdW-DF2, if every adsorbate crowds every other": {"50 to 125 °C": "the cycles deposit an excess of the co-reactant's metal; the co-reactant by itself, from the clean face, goes on depositing its own metal", "150 to 200 °C": "the cycles deposit an excess of the co-reactant's metal, with solid Al4C3 favoured; the co-reactant by itself, from the clean face, goes on depositing its own metal", "225 to 300 °C": "the cycles deposit an excess of the co-reactant's metal; the co-reactant by itself, from the clean face, goes on depositing its own metal", "325 °C": "the cycles deposit an excess of the co-reactant's metal, with solid Al4C3 favoured; the co-reactant by itself, from the clean face, goes on depositing its own metal", "350 to 425 °C": "the cycles deposit an excess of the co-reactant's metal, off the film's composition; the co-reactant by itself, from the clean face, goes on depositing its own metal", "450 to 650 °C": "the cycles deposit an excess of the co-reactant's metal, off the film's composition, with solid AlN favoured; the co-reactant by itself, from the clean face, goes on depositing its own metal"}}, "one_simulated_cycle": {"about": "Cycle 21 of rev-vdW-DF2's simulation at 350 °C, on each nm². Only the largest amounts are given.", "doses": [{"dose": "ScCp3", "gases_given_off_less_taken_up": {"H2(g)": 0.94, "ScCp3(g)": -0.21, "C2H2(g)": 0.11}, "left_after_its_purge": {"N*": 16, "Al*": 14, "C2*": 3.8, "cyclo[CCCHCHCH]*": 1.0, "Sc(cyclo[CCHCHCHCH])*": 0.35, "C*": 0.27}, "change_in_solids": {"Al(s)": -0.28, "Al3Sc(s)": 0.094}}, {"dose": "AlH3(N(CH3)3)", "gases_given_off_less_taken_up": {"H2(g)": 51000, "AlH3(N(CH3)3)(g)": -34000, "N(CH3)3(g)": 34000, "CpH(g)": 0.4, "C2H4(g)": 0.21, "ScCp3(g)": 0.029, "C2H2(g)": 0.014}, "left_after_its_purge": {"N*": 16, "Al*": 14, "C2*": 2.4, "C*": 1.2, "cyclo[CCCHCHCH]*": 1.1, "Sc(cyclo[CCHCHCHCH])*": 0.35}, "change_in_solids": {"Al(s)": 34000, "Al3Sc(s)": 0.082}}]}, "simulated_window_up_to_400_°C": {"rev-vdW-DF2": "none", "r²SCAN+rVV10": "none", "optB88-vdW": "none", "RPBE": "none", "agreement": "No functional has one.", "rev-vdW-DF2, if every adsorbate crowds every other": "none"}}